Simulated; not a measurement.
{"formula": "Sr7Os4O19", "space_group": "C2/m", "property": "lattice thermal conductivity", "of": {"temperature_K": 600}, "method": {"name": "the phonons' Boltzmann equation with three-phonon, four-phonon and isotope scattering but none by electrons or spins, and wave-like tunnelling between branches, on forces from r²SCAN", "program": "The DFT code, phono3py 4.13 and FourPhonon 1.3, with our own scripts for the force constants", "known_error": "In our test on six metals, against the lattice's part in published calculations that have the electrons' scattering, three came within 15% and three were about 2 to 4 times too high, and four carbides and nitrides that we checked for their high values were 4 to 9 times too high."}, "notes": ["The crystal is taken as perfectly ordered, and any mixing of its elements on one kind of site, as in a solid solution, would usually lower the conductivity, and greatly if their masses differ widely.", "The conductivity is a mean over directions, for the perfect lattice as it is at 0 K, whether or not that survives to this temperature.", "The force constants were fitted to the forces in 36 randomly displaced supercells, without the long-range forces of Born charges, which need a gap.", "The forces are those of the antiferromagnetic state that was calculated, at 0 K. Heat that the spins carry is left out, and so is their scattering of phonons. That scattering would lower the lattice's part, above all where the spins are disordered.", "In r²SCAN the crystal has no gap, or one of under 0.1 eV. Heat that electrons carry, which is most of a good metal's, is left out, and so is their scattering of phonons. In our test, InAs, InSb and black phosphorus, whose calculated gaps are under 0.1 eV, came within 13% of their measured conductivities. Cu, TiC and θ-TaN came within 15% of the lattice's part in published calculations that have that scattering, but W was 4 times as high. Al was about 2 to 3.5 times as high as published even without it. TiN, HfN, TaC and NbC, which were checked for their high values, were 4 to 9 times as high as published lattice parts.", "The strongest bonds set the cubic forces' share, which says little of a loosely held atom.", "The carriers' medians are weighted by the heat that each mode carries, and that of the free path needn't be the product of the other two. These medians follow whichever modes still carry the heat, so more scattering can raise them.", "Branches are counted from the lowest at each wavevector.", "The phonons' mesh has 210 wavevectors, and a listed mode's share of the heat is that of all its equivalent wavevectors together. The modes nearest Γ also stand for the longer waves that the mesh misses, so their shares, and those of the lowest frequencies, depend on the mesh. The four-phonon rates are sampled at random, so the lifetime and share of a mode that is scattered mostly that way can be far off.", "Tunnelling between branches is in the conductivity, and is left out of the shares of the heat and of the medians.", "An element's sites are numbered in the order in which the structure lists them.", "The heat capacity and the diffusivity too are the vibrations' alone.", "The supercells' electrons are smeared by 0.2 eV, which weakens any anomaly that comes from the Fermi surface.", "Wavevectors q are in the reciprocal axes of the conventional cell.", "The values leave out spin–orbit coupling.", "The remaining notes are on the crystal's structure and ground state.", "Without a U, r²SCAN can turn an insulating oxide or halide with moments into a metal.", "The magnetic orders were compared without spin–orbit coupling, which is strong on Os, and can change which is lowest.", "r²SCAN can give a metal moments that are too large, or that the real one lacks, and can choose the wrong order."], "caution": "Some of these results are doubtful; see the notes after them.", "values": {"conductivity_W_per_m_K": 1.2, "conductivity_by_axis_W_per_m_K": {"a": 0.96, "b": 1.4, "c": 1.2}, "principal_conductivities_W_per_m_K": [0.93, 1.2, 1.4], "isotopically_pure_conductivity_W_per_m_K": 1.2, "conductivity_in_100_nm_grains_W_per_m_K": 1.1, "conductivity_by_axis_within_one_100_nm_grain_W_per_m_K": {"a": 0.9, "b": 1.3, "c": 1.1}, "frequency_below_which_heat_is_carried_in_100_nm_grains_cm-1": {"50%": 54, "90%": 268}, "percent_of_heat_by_the_lowest_three_branches_in_100_nm_grains": 61, "lattice_thermal_diffusivity_mm2_per_s": 0.4, "isochoric_heat_capacity_MJ_per_m3_K": 2.99, "heat_carriers": {"median_free_path_nm": 6.1, "median_speed_km_per_s": 2.5, "median_lifetime_ps": 2.3, "percent_of_heat_capacity_that_carries_half_the_heat": 0.51}, "frequency_below_which_heat_is_carried_cm-1": {"50%": 51, "90%": 233}, "percent_of_heat_by_frequency_cm-1": {"0 to 50": 49, "50 to 100": 29, "100 to 150": 8, "150 to 200": 3, "200 to 250": 2, "250 to 300": 1, "300 to 350": 1, "350 to 400": 2, "400 to 450": 1, "over 450": 4}, "percent_of_heat_by_branch": {"1": 15, "2": 27, "3": 22, "4": 5, "5": 2, "6": 2, "7 to 90": 26}, "modes_that_carry_the_most_heat": [{"branch": 3, "at": "q = (0, 0, 1/5)", "equivalent_wavevectors": 2, "frequency_cm-1": 34, "speed_km_per_s": 5.1, "lifetime_ps": 9.3, "percent_of_heat": 5.7}, {"branch": 3, "at": "q = (1/3, 0, 0)", "equivalent_wavevectors": 2, "frequency_cm-1": 41, "speed_km_per_s": 4.7, "lifetime_ps": 5.5, "percent_of_heat": 3.9}, {"branch": 3, "at": "q = (1/3, 0, −1/5)", "equivalent_wavevectors": 2, "frequency_cm-1": 49, "speed_km_per_s": 4.8, "lifetime_ps": 5.2, "percent_of_heat": 3.4}, {"branch": 3, "at": "q = (0, 1/7, 0)", "equivalent_wavevectors": 2, "frequency_cm-1": 44, "speed_km_per_s": 4.8, "lifetime_ps": 4.0, "percent_of_heat": 3.2}, {"branch": 2, "at": "q = (0, 1/7, 0)", "equivalent_wavevectors": 2, "frequency_cm-1": 24, "speed_km_per_s": 2.7, "lifetime_ps": 11, "percent_of_heat": 2.8}, {"branch": 2, "at": "q = (0, 0, 1/5)", "equivalent_wavevectors": 2, "frequency_cm-1": 20, "speed_km_per_s": 3.1, "lifetime_ps": 11, "percent_of_heat": 2.5}, {"branch": 2, "at": "q = (0, 1/7, 1/5)", "equivalent_wavevectors": 4, "frequency_cm-1": 32, "speed_km_per_s": 2.9, "lifetime_ps": 5.4, "percent_of_heat": 2.4}, {"branch": 2, "at": "q = (1/3, 0, 0)", "equivalent_wavevectors": 2, "frequency_cm-1": 25, "speed_km_per_s": 3.0, "lifetime_ps": 8.0, "percent_of_heat": 2.3}], "heat_capacity_weighted_anharmonic_linewidth_percent_of_frequency": 6.7, "cubic_forces_at_classical_thermal_displacements_percent_of_harmonic": 24, "four_phonon_percent_of_heat_carrying_phonons_scattering": 18, "tunnelling_percent_of_conductivity": 48}, "structure": {"cell": {"a": 13.645, "b": 5.569, "c": 10.387, "beta": 98.66}, "sites": [["Sr", "2a", 0, 0, 0], ["Sr", "4i", 0.0832, 0, 0.6674], ["Sr", "4i", 0.2934, 0, 0.9113], ["Sr", "4i", 0.3606, 0, 0.5448], ["Os", "4i", 0.1695, 0, 0.2822], ["Os", "4i", 0.4654, 0, 0.1771], ["O", "2b", 0, 0.5, 0], ["O", "4i", 0.103, 0, 0.4316], ["O", "4i", 0.1981, 0, 0.1175], ["O", "4i", 0.4535, 0, 0.3552], ["O", "8j", 0.0709, 0.2541, 0.2158], ["O", "8j", 0.1263, 0.2542, 0.8753], ["O", "8j", 0.2428, 0.2614, 0.6518]], "relaxed_in": "r²SCAN", "starting_structure": "a calculated one from the Materials Cloud three-dimensional crystals database, as copied in the data set Massive Atomic Diversity"}, "ground_state": {"method": "r²SCAN", "program": "dft", "energy_above_hull_meV_per_atom": 0, "magnetic_order": "antiferromagnetic"}, "notes_on_the_results": {"notes": ["The direction of the lowest principal value lies 20° from a.", "The conductivity would be 14% higher without four-phonon scattering, and unchanged in the relaxation-time approximation.", "Our own correction for the longest sound waves, which phono3py's mesh samples poorly, gives 9% of the conductivity.", "The grains' walls are taken to scatter every phonon. The conductivity in grains includes 0.57 W/(m K) of tunnelling, which was calculated again with the walls' scattering added to the modes' widths. The values by axis within one grain include tunnelling.", "Tunnelling isn't calculated again for the mean values without four-phonon scattering and with one isotope of each element, but is held at 0.57 W/(m K).", "By the fitted force constants, the lowest optical mode at Γ is 56 cm⁻¹, with 64% of its kinetic energy on O (35% on O5 and 13% on O7) and 32% on Sr (25% on Sr4); and the lowest mode of the waves that double the cell, at q = (0, 0, 1/2), is 34 cm⁻¹, moving the atoms mostly along b, with 46% of its kinetic energy on Os (28% on Os2 and 19% on Os1), 33% on Sr (21% on Sr3) and 21% on O (11% on O5). Under 40 cm⁻¹ the fit can be off by tens of cm⁻¹, and can hide a weak instability. A mode can be low because its atoms are heavy, so these shares needn't show which atom is held most loosely. But a separate calculation by frozen waves gave 43 cm⁻¹ for the lowest optical mode at Γ. So at least one of the two calculations is off there, and the conductivity may be too.", "At 600 K its phonons are strongly damped. Heat then also shifts their frequencies, which is left out, and can change the value by a third or more.", "A separate calculation of its harmonic spectrum, by frozen waves, found no imaginary mode at its own wavevectors.", "The remaining notes are on the crystal's structure and ground state.", "Against the structure on which the magnetic orders were first compared, the lowest one's relaxation shifts atoms by up to 0.05 Å."]}, "run_times": {"this_property": ["Drawing of randomly displaced supercells: 6 s on 4 vCPUs (AMD EPYC).", "r²SCAN single point, 26 runs (spin-polarised): from 3.2 min (180 atoms, 12 k-points) to 22 min (240 atoms, 12 k-points) on 16 vCPUs, summing to 4.0 h.", "r²SCAN single point, 14 runs (spin-polarised): from 5.0 min (180 atoms, 3×3×3 k-mesh) to 19 min (300 atoms, 12 k-points) on 32 vCPUs, summing to 2.4 h.", "phono3py and FourPhonon, phonon Boltzmann transport with three-phonon scattering and randomly sampled four-phonon processes, after a fit of force constants to given forces (30 atoms, 210 three-phonon q-points): 11 min on 16 vCPUs (AMD EPYC).", "Together these used 145 vCPU-hours."]}}